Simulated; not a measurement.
{"formula": "NaCuO2", "space_group": "C2/m", "property": "Seebeck coefficient against doping and temperature", "of": {"carriers": "electrons"}, "method": {"name": "Boltzmann equation at a constant relaxation time, on r²SCAN's bands with spin–orbit coupling", "program": "The DFT code and BoltzTraP2 26.3.1", "known_error": "In our tests on 18 doped crystals with gaps under 1 eV in r²SCAN, it missed 76 measured coefficients by 24 μV/K in the median, and nine in ten by under 100."}, "notes": ["BoltzTraP2 interpolated the bands from 646 k-points that symmetry leaves distinct, and misses further points near the edges by about 1 meV.", "Each mass is that of one parabolic band with as many electrons and the same conductivity or Seebeck coefficient. Those are of the electrons alone, and count the undoped crystal's own among them.", "While one sign of carrier conducts, the coefficient depends on how the relaxation time changes with energy, and not on its length. The second set of values has scattering in proportion to the density of states, which in doped crystals missed measurements by more, nearly always falling short, and sometimes had the wrong sign.", "Doping only moves the Fermi level in the static crystal's bands, which is crude at 10²¹ per cm³. Phonon drag and polarons are left out, and whether the crystal can be so doped or so heated isn't calculated.", "The remaining notes are on the crystal's structure and ground state.", "In our tests on oxides and fluorides of Cu or Ag that is beyond divalent, the gap in r²SCAN was typically 45 to 65% narrower than HSE06's, which may itself be too wide."], "caution": "Some of these results are doubtful; see the notes after them.", "structure": {"cell": {"a": 6.387, "b": 2.729, "c": 6.167, "beta": 122.13}, "sites": [["Na", "2a", 0, 0, 0], ["Cu", "2d", 0, 0.5, 0.5], ["O", "4i", 0.1589, 0, 0.727]], "relaxed_in": "r²SCAN", "starting_structure": "a measured one from the Crystallography Open Database"}, "values": {"net_doping_per_cm3": [1e+18, 1e+19, 1e+20, 1e+21], "seebeck_coefficient_microvolt_per_K": {"300 K": [-588, -391, -204, -74], "600 K": [-681, -496, -302, -137], "900 K": [-325, -476, -361, -181]}, "seebeck_coefficient_with_scattering_by_density_of_states_microvolt_per_K": {"300 K": [-526, -329, -148, -27], "600 K": [-618, -423, -230, -71], "900 K": [-478, -455, -286, -111]}, "seebeck_coefficient_by_axis_microvolt_per_K": {"best conducting": {"300 K": [-590, -392, -205, -77], "600 K": [-683, -500, -306, -142], "900 K": [-279, -468, -367, -188]}, "second": {"300 K": [-588, -391, -203, -73], "600 K": [-689, -494, -300, -134], "900 K": [-585, -534, -356, -174]}, "third": {"300 K": [-571, -374, -185, -46], "600 K": [-590, -457, -262, -86], "900 K": [265, -160, -300, -118]}}, "conductivity_over_relaxation_time_1e18_per_ohm_m_s": {"300 K": [0.031, 0.31, 3.0, 26], "600 K": [0.028, 0.27, 2.7, 24], "900 K": [0.16, 0.3, 2.4, 22]}, "conductivity_over_relaxation_time_by_axis_1e18_per_ohm_m_s": {"best conducting": {"300 K": [0.054, 0.54, 5.3, 47], "600 K": [0.051, 0.49, 4.9, 45], "900 K": [0.31, 0.56, 4.5, 42]}, "second": {"300 K": [0.033, 0.33, 3.2, 28], "600 K": [0.03, 0.29, 2.9, 26], "900 K": [0.14, 0.31, 2.5, 23]}, "third": {"300 K": [0.0048, 0.048, 0.45, 2.9], "600 K": [0.0037, 0.035, 0.33, 2.3], "900 K": [0.036, 0.04, 0.24, 1.8]}}, "undoped_seebeck_coefficient_microvolt_per_K": {"600 K": -413, "900 K": -284}, "undoped_seebeck_coefficient_with_scattering_by_density_of_states_microvolt_per_K": {"600 K": -707, "900 K": -474}, "undoped_seebeck_coefficient_by_axis_microvolt_per_K": {"best conducting": {"600 K": -352, "900 K": -231}, "second": {"600 K": -804, "900 K": -588}, "third": {"600 K": 357, "900 K": 316}}, "undoped_conductivity_over_relaxation_time_1e18_per_ohm_m_s": {"600 K": 0.0051, "900 K": 0.15}, "undoped_conductivity_over_relaxation_time_by_axis_1e18_per_ohm_m_s": {"best conducting": {"600 K": 0.0096, "900 K": 0.3}, "second": {"600 K": 0.0043, "900 K": 0.12}, "third": {"600 K": 0.0014, "900 K": 0.037}}, "undoped_carriers_of_each_sign_per_cm3": {"600 K": 1.4e+17, "900 K": 4.7e+18}, "fermi_level_above_the_conduction_band_bottom_eV": {"300 K": [-0.11, -0.05, 0.02, 0.15], "600 K": [-0.28, -0.16, -0.04, 0.13], "900 K": [-0.35, -0.29, -0.12, 0.09]}, "conductivity_mass_in_electron_masses": {"300 K": [0.92, 0.92, 0.94, 1.1], "600 K": [1.0, 1.0, 1.0, 1.2], "900 K": [1.2, 1.2, 1.2, 1.3]}, "seebeck_mass_in_electron_masses": {"300 K": [2.1, 2.1, 2.1, 2.6], "600 K": [2.4, 2.4, 2.4, 2.7], "900 K": [2.6, 2.6, 2.6, 2.7]}, "highest_power_factor_over_relaxation_time_1e10_W_per_m_K2_s": {"300 K": 15, "600 K": 46, "900 K": 73}, "doping_at_that_power_factor_per_cm3": {"300 K": 4e+20, "600 K": 1e+21, "900 K": 1e+21}, "seebeck_coefficient_at_that_power_factor_microvolt_per_K": {"300 K": -114, "600 K": -137, "900 K": -181}, "gap_of_these_bands_eV": 0.86}, "ground_state": {"method": "r²SCAN", "program": "dft", "energy_above_hull_meV_per_atom": 0, "magnetic_order": "none"}, "notes_on_the_results": {"notes": ["The undoped crystal's own electrons and holes change the coefficient by 10 μV/K or more up to 10¹⁸ per cm³ at 600 K and up to 10¹⁹ at 900 K, and the second set's often at heavier doping and lower temperature too. Those values hang on the gap, and on giving electrons and holes the same relaxation time. r²SCAN usually makes a gap too narrow. HSE06 gives these bands a gap of 2.52 eV.", "The bands have a gap of 0.86 eV, against a gap of 0.86 eV without spin–orbit coupling.", "Within 0.3 eV of their bottom, the conduction bands have minima at a point near k = (0, 0.28, 0.5) (2 valleys). Here k is in the reciprocal axes of the conventional cell. Valleys with a barrier of under 15 meV between them count as one.", "The undoped values hang on the gap, and the coefficient above all on the assumption that electrons and holes have the same relaxation time. At 300 K the gap is too wide for the sums to give them.", "The values without an axis are for grains of all orientations side by side. In so low a symmetry the axes are the conductivity's principal ones, which are found anew at each doping and temperature. It can conduct under 5% as well along the third as it does at best, so the coefficient there is of little use, and a few carriers of the other sign can set it.", "The highest power factor is sought among the dopings of 10¹⁷ to 10²¹ per cm³ that give the coefficient the carriers' own sign, and leave the Fermi level within 0.5 eV of the gap. At 600 and 900 K it is still rising at one of those limits."]}, "run_times": {"this_property": ["r²SCAN+SOC single point with band energies, 3 runs (4 atoms, 450 k-points): from 8 s (bands at 132 k-points) to 10 s (bands at 312 k-points) on 16 vCPUs (AMD EPYC), summing to 28 s.", "BoltzTraP2, band interpolation and Boltzmann transport (4 atoms, 3 bands, 646 irreducible k-points): 19 s on 4 vCPUs (Intel Xeon).", "BoltzTraP2, band interpolation and search for valleys (4 atoms, 3 bands, 646 irreducible k-points): 13 s on 4 vCPUs (Intel Xeon).", "Together these used 9.6 vCPU-minutes."]}}